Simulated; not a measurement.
{"formula": "CaPO3", "space_group": "P2_1/c", "property": "phonon spectrum", "method": {"name": "harmonic phonons by finite displacements in r²SCAN", "program": "The DFT code for the forces and phonopy 4.13 for the interpolation, with our own scripts for the force constants and sums", "known_error": "In our tests of r²SCAN on insulators without moments, the highest optical frequency at Γ, without any longitudinal shift, was typically 1.3% from the measured one (91 crystals) and the entropy at 298 K 1.2% (62), with nine in ten within about 6 and 4%, but one soft polar mode was 30% too low."}, "notes": ["The force constants are from frozen waves at 8 distinct wavevectors, on a superlattice that is at least 10 Å across.", "The LO–TO splitting is from Born charges and ε∞ found by perturbation theory with r²SCAN.", "The optical frequencies at Γ are without the shift of the longitudinal modes.", "The sums over the modes are given whether or not the crystal survives to each temperature, and leave out anharmonicity and thermal expansion.", "An instability between the calculated wavevectors could be missed, as could a weak one to a uniform strain.", "The Debye temperature is that of a Debye spectrum with the same mean frequency, and can lie far from the usual one, which rests on the sound waves.", "The dispersion's lines are in the reciprocal axes of the conventional cell, and run from Γ up to the wave that doubles the primitive cell. A point with * is interpolated, which is least sure for the lowest branches, and can make a real mode imaginary. At ζ = 0 the longitudinal modes have their shift for that direction.", "Wavevectors q are in the reciprocal axes of the conventional cell.", "The remaining notes are on the crystal's structure and ground state.", "The gap in r²SCAN is typically 20 to 30% too narrow, by our tests."], "structure": {"cell": {"a": 5.927, "b": 5.381, "c": 10.55, "beta": 114.09}, "sites": [["Ca", "4e", 0.2104, 0.0534, 0.1851], ["P", "4e", 0.3378, 0.5775, 0.417], ["O", "4e", 0.1836, 0.6944, 0.4877], ["O", "4e", 0.1801, 0.1284, 0.8204], ["O", "4e", 0.443, 0.7523, 0.3398]], "relaxed_in": "r²SCAN", "starting_structure": "a calculated one from the Alexandria database"}, "values": {"has_imaginary_modes": false, "highest_frequency_cm-1": 1172, "optical_frequencies_at_gamma_cm-1": [63, 100, 113, 115, 130, 142, 155, 156, 166, 170, 175, 187, 197, 202, 209, 217, 229, 233, 244, 245, 258, 260, 266, 271, 277, 287, 315, 323, 336, 338, 339, 380, 411, 445, 446, 491, 492, 495, 501, 528, 538, 544, 587, 689, 691, 920, 929, 1020, 1024, 1047, 1056, 1057, 1058, 1086, 1088, 1103, 1125], "highest_longitudinal_frequency_at_gamma_cm-1": 1171, "frequencies_at_zone_boundary_cm-1": {"q = (0, 0, 1/2)": [38, 38, 62, 62, 102, 102, 119, 119, 152, 152, 161, 161, 169, 169, 179, 179, 213, 213, 228, 228, 239, 239, 242, 242, 277, 277, 290, 290, 320, 320, 322, 322, 340, 340, 397, 397, 447, 447, 492, 492, 500, 500, 533, 533, 586, 586, 690, 690, 934, 934, 1022, 1022, 1051, 1051, 1063, 1063, 1093, 1093, 1127, 1127], "q = (0, 1/2, 1/2)": [41, 41, 73, 73, 113, 113, 139, 139, 155, 155, 155, 155, 174, 174, 182, 182, 198, 198, 220, 220, 238, 238, 249, 249, 274, 274, 281, 281, 289, 289, 330, 330, 340, 340, 394, 394, 454, 454, 492, 492, 498, 498, 532, 532, 564, 564, 692, 692, 921, 921, 1026, 1026, 1060, 1060, 1079, 1079, 1101, 1101, 1105, 1105], "q = (1/2, 0, 0)": [71, 85, 98, 100, 102, 106, 127, 135, 148, 153, 157, 162, 168, 178, 198, 198, 203, 206, 209, 219, 238, 243, 256, 257, 257, 263, 268, 273, 306, 311, 314, 327, 352, 370, 388, 391, 445, 448, 490, 495, 497, 507, 523, 536, 556, 600, 692, 698, 921, 933, 1023, 1027, 1049, 1049, 1058, 1060, 1078, 1091, 1120, 1163], "q = (1/2, 0, 1/2)": [71, 71, 100, 100, 107, 107, 141, 141, 147, 147, 158, 158, 172, 172, 183, 183, 210, 210, 228, 228, 234, 234, 249, 249, 263, 263, 273, 273, 310, 310, 325, 325, 359, 359, 386, 386, 447, 447, 490, 490, 502, 502, 530, 530, 581, 581, 693, 693, 926, 926, 1024, 1024, 1050, 1050, 1059, 1059, 1080, 1080, 1150, 1150], "q = (0, 1/2, 0)": [75, 75, 82, 82, 109, 109, 118, 118, 146, 146, 162, 162, 172, 172, 181, 181, 193, 193, 224, 224, 238, 238, 256, 256, 269, 269, 284, 284, 292, 292, 332, 332, 340, 340, 391, 391, 454, 454, 490, 490, 500, 500, 530, 530, 568, 568, 691, 691, 921, 921, 1026, 1026, 1058, 1058, 1086, 1086, 1093, 1093, 1111, 1111], "q = (1/2, 1/2, 0)": [93, 93, 116, 116, 120, 120, 128, 128, 140, 140, 152, 152, 162, 162, 189, 189, 208, 208, 220, 220, 233, 233, 248, 248, 268, 268, 284, 284, 296, 296, 321, 321, 356, 356, 383, 383, 454, 454, 488, 488, 504, 504, 525, 525, 570, 570, 694, 694, 921, 921, 1026, 1026, 1058, 1058, 1072, 1072, 1094, 1094, 1126, 1126], "q = (1/2, 1/2, 1/2)": [95, 95, 114, 114, 118, 118, 123, 123, 138, 138, 156, 156, 158, 158, 198, 198, 205, 205, 223, 223, 228, 228, 250, 250, 272, 272, 278, 278, 299, 299, 320, 320, 356, 356, 383, 383, 454, 454, 488, 488, 504, 504, 525, 525, 571, 571, 694, 694, 921, 921, 1027, 1027, 1062, 1062, 1067, 1067, 1093, 1093, 1129, 1129]}, "dispersion_cm-1": {"(ζ, 0, 0)": {"ζ = 0": [0, 0, 0, 63, 99, 113, 116, 130, 142, 155, 156, 166, 171, 175, 187, 197, 202, 215, 223, 229, 233, 244, 245, 260, 262, 271, 277, 287, 310, 315, 323, 336, 338, 360, 380, 411, 445, 446, 491, 492, 495, 501, 528, 538, 587, 613, 689, 691, 929, 934, 1020, 1024, 1047, 1056, 1058, 1062, 1086, 1103, 1121, 1125], "ζ = 1/4*": [42, 49, 68, 102, 105, 114, 119, 132, 144, 147, 160, 160, 169, 172, 191, 193, 203, 208, 223, 224, 233, 245, 247, 256, 264, 267, 277, 281, 304, 305, 323, 339, 348, 365, 385, 397, 445, 446, 490, 493, 500, 501, 530, 532, 572, 606, 691, 694, 924, 933, 1022, 1025, 1048, 1052, 1060, 1061, 1085, 1088, 1120, 1150], "ζ = 1/2": [71, 85, 98, 100, 102, 106, 127, 135, 148, 153, 157, 162, 168, 178, 198, 198, 203, 206, 209, 219, 238, 243, 256, 257, 257, 263, 268, 273, 306, 311, 314, 327, 352, 370, 388, 391, 445, 448, 490, 495, 497, 507, 523, 536, 556, 600, 692, 698, 921, 933, 1023, 1027, 1049, 1049, 1058, 1060, 1078, 1091, 1120, 1163]}, "(0, ζ, 0)": {"ζ = 0": [0, 0, 0, 63, 101, 113, 115, 130, 142, 156, 158, 166, 170, 178, 187, 197, 202, 209, 217, 233, 243, 245, 257, 258, 260, 266, 271, 281, 287, 323, 332, 336, 338, 339, 380, 411, 446, 454, 491, 494, 495, 501, 528, 538, 544, 607, 689, 691, 920, 933, 1020, 1024, 1047, 1056, 1057, 1086, 1088, 1103, 1121, 1130], "ζ = 1/4*": [41, 43, 54, 86, 97, 115, 124, 131, 138, 156, 157, 161, 170, 172, 187, 192, 193, 206, 216, 233, 235, 243, 256, 258, 265, 266, 278, 284, 290, 305, 330, 337, 339, 340, 383, 403, 450, 453, 491, 491, 495, 503, 529, 533, 551, 593, 690, 691, 920, 927, 1024, 1025, 1051, 1058, 1069, 1086, 1088, 1102, 1113, 1124], "ζ = 1/2": [75, 75, 82, 82, 109, 109, 118, 118, 146, 146, 162, 162, 172, 172, 181, 181, 193, 193, 224, 224, 238, 238, 256, 256, 269, 269, 284, 284, 292, 292, 332, 332, 340, 340, 391, 391, 454, 454, 490, 490, 500, 500, 530, 530, 568, 568, 691, 691, 921, 921, 1026, 1026, 1058, 1058, 1086, 1086, 1093, 1093, 1111, 1111]}, "(0, 0, ζ)": {"ζ = 0": [0, 0, 0, 63, 99, 113, 116, 130, 142, 155, 156, 166, 171, 175, 187, 197, 202, 209, 226, 229, 233, 244, 245, 260, 264, 271, 277, 287, 315, 323, 323, 336, 338, 341, 380, 411, 445, 449, 491, 492, 495, 508, 528, 538, 585, 587, 689, 691, 929, 940, 1020, 1024, 1047, 1056, 1058, 1065, 1086, 1103, 1125, 1128], "ζ = 1/4*": [21, 30, 40, 69, 86, 115, 117, 137, 141, 148, 157, 165, 168, 178, 179, 190, 205, 215, 223, 232, 234, 239, 243, 251, 272, 276, 281, 289, 316, 322, 322, 330, 337, 342, 386, 407, 446, 448, 491, 493, 495, 505, 530, 536, 586, 587, 689, 690, 930, 938, 1021, 1023, 1048, 1054, 1060, 1065, 1088, 1100, 1125, 1128], "ζ = 1/2": [38, 38, 62, 62, 102, 102, 119, 119, 152, 152, 161, 161, 169, 169, 179, 179, 213, 213, 228, 228, 239, 239, 242, 242, 277, 277, 290, 290, 320, 320, 322, 322, 340, 340, 397, 397, 447, 447, 492, 492, 500, 500, 533, 533, 586, 586, 690, 690, 934, 934, 1022, 1022, 1051, 1051, 1063, 1063, 1093, 1093, 1127, 1127]}}, "density_of_states": {"bin_width_cm-1": 100, "percent_of_modes": [6, 22, 21, 12, 8, 9, 3, 0, 0, 3, 13, 3]}, "mean_frequency_cm-1": 447, "mean_frequency_by_element_cm-1": {"Ca": 215, "P": 601, "O": 473}, "debye_temperature_of_the_mean_frequency_K": 858, "widest_gap_cm-1": 222, "branch_groups": [{"branches": 34, "range_cm-1": [0, 372], "kinetic_energy_percent": {"O": 53, "Ca": 34, "P": 12}}, {"branches": 2, "range_cm-1": [380, 411], "kinetic_energy_percent": {"O": 81, "P": 11}}, {"branches": 2, "range_cm-1": [445, 455], "kinetic_energy_percent": {"O": 83, "P": 15}}, {"branches": 4, "range_cm-1": [486, 514], "kinetic_energy_percent": {"O": 78, "P": 21}}, {"branches": 2, "range_cm-1": [522, 538], "kinetic_energy_percent": {"O": 73, "P": 25}}, {"branches": 2, "range_cm-1": [544, 620], "kinetic_energy_percent": {"O": 57, "P": 40}}, {"branches": 2, "range_cm-1": [689, 698], "kinetic_energy_percent": {"P": 51, "O": 48}}, {"branches": 2, "range_cm-1": [920, 947], "kinetic_energy_percent": {"O": 91}}, {"branches": 2, "range_cm-1": [1020, 1027], "kinetic_energy_percent": {"O": 72, "P": 28}}, {"branches": 8, "range_cm-1": [1047, 1172], "kinetic_energy_percent": {"O": 58, "P": 42}}], "zero_point_energy_meV_per_atom": 83.2, "vibrational_free_energy_meV_per_atom": {"50 K": 83, "100 K": 81, "200 K": 73, "298 K": 57, "600 K": -24, "1000 K": -184}, "vibrational_entropy_J_per_K_mol_atoms": {"50 K": 1.2, "100 K": 4.7, "200 K": 12.2, "298 K": 18.4, "600 K": 32.3, "1000 K": 44.0}, "isochoric_heat_capacity_J_per_K_mol_atoms": {"50 K": 2.7, "100 K": 7.7, "200 K": 13.9, "298 K": 17.3, "600 K": 21.9, "1000 K": 23.7}, "isochoric_specific_heat_at_298_K_J_per_g_K": 0.726, "mean_on_site_force_constant_N_per_m": {"Ca": 128, "P": 924, "O": 316}, "rms_displacement_along_one_axis_at_298_K_Å": {"Ca": 0.098, "P": 0.091, "O": 0.114}, "rms_displacement_along_one_axis_at_0_K_Å": {"Ca": 0.05, "P": 0.044, "O": 0.063}, "rms_displacement_by_axis_at_298_K_Å": {"Ca": {"a": 0.086, "b": 0.11, "c": 0.098}, "P": {"a": 0.078, "b": 0.106, "c": 0.088}, "O": {"a": 0.1, "b": 0.126, "c": 0.113}}}, "ground_state": {"method": "r²SCAN", "program": "dft", "energy_above_hull_meV_per_atom": 107, "magnetic_order": "none"}, "notes_on_the_results": {"notes": ["The zone's boundary is listed only where a wave doubles the cell. The softest mode there has 43% of its kinetic energy on O, 34% on Ca and 22% on P, and moves the atoms mostly along b. O moves furthest."]}, "run_times": {"this_property": ["r²SCAN single point (20 atoms, 64 k-points): 18 s on 4 vCPUs (AMD EPYC).", "r²SCAN single point, 138 runs: from 6 s (20 atoms, 64 k-points) to 45 s (40 atoms, 32 k-points) on 16 vCPUs, summing to 38 min.", "r²SCAN DFPT permittivity and Born charges with their ground state (20 atoms, 36 k-points, further k-points of its own for the field's response): 11 s on 16 vCPUs (AMD EPYC).", "phonopy, phonon spectrum and thermal properties from given force constants (20 atoms): 7 s on 4 vCPUs (AMD EPYC).", "phonopy, phonon density of states from given force constants (20 atoms): 3 s on 4 vCPUs (AMD EPYC).", "phonopy, phonon dispersion from given force constants (20 atoms): 2 s on 4 vCPUs (AMD EPYC).", "Together these used 10 vCPU-hours."]}}